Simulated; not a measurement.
{"step": "Ti(CH3CH(CH2)CH3)Cl3* + H* → TiCl3* + CH3CH(CH3)CH3*", "abbreviations": {"CH3CH(CH2)CH3": "isobutyl, C4H9"}, "face": "Al₃Ti(110)", "about": "Part of a network of reactions for the thermal atomic layer deposition of Al3Ti on itself. The slab was cut from the crystal at rev-vdW-DF2's lattice (a = 3.833, c = 8.610 Å), and is 8.1 Å thick, with its lowest 57% of atoms held and Al outermost. In rev-vdW-DF2 it had the lowest surface energy of 23 endings of 9 low-index faces that aren't polar, each in its smallest cell, at chemical potentials midway between those of the film's equilibria with its two neighbouring solids. In rev-vdW-DF2's tests of this slab with Cl, CO and an adatom, a finer k-mesh than the energies' moved an energy of adsorption by up to 0.03 eV (1.9%), a wider cell (where the site was the same) by 0.007 eV (0.5%), and more held layers by 0.07 eV (4.5%), where the percentages are of those energies' mean size.", "method": "Plane-wave PAW DFT in our DFT code. rev-vdW-DF2 made the structures and vibrations, from starts that learned potentials proposed, and r²SCAN+rVV10, optB88-vdW and RPBE are single points on those structures. optB88-vdW is close kin to rev-vdW-DF2, so their agreement shows little, and RPBE has no dispersion, so it binds large fragments too weakly. A star marks what is adsorbed. Each fragment is alone in its cell on a clean face, where a film that grows is crowded and rough. Energies are electronic, with no zero-point energy unless they say so. The slab is Al66Ti18, with its lowest 48 atoms held, in a cell of 1.40 nm² by 27.5 Å, with a dipole correction. Its k-mesh is 2×2 shifted for structures and 3×3 shifted for energies, which are extrapolated from a Gaussian smearing of 0.2 eV. Each energy had a search for lower electronic states. rev-vdW-DF2's also tested for a magnet, and the other methods have spin only where it found one. Wavenumbers are with the slab held still, so by the reduced mass the stretch of a bond to one of its atoms is too low, by up to about half where that atom is much the lighter. Reactants and products are each at their lowest found, and apart, from runs that aren't among those timed here. Atoms count as bonded within 1.22 times the sum of their covalent radii plus 0.1 Å, and hollows of different stacking aren't told apart.", "search": "The learned potential PET-MAD began 18 scans and 40 guesses with the bonds half made, and refined the lowest, which it also tried at 24 other places. Another learned potential climbed from 32 copies of the lowest tops. DFT tried 3 of the lowest paths, and a lower one may exist. Moves between sites and conformers are taken to be faster than the step. One calculator jumped between all these structures, which is the likely cause of any warning on its trajectory's energy.", "known_errors": ["Against 15 barriers of small molecules on Ru, Rh, Ir and NiAl, derived from measurements (three are those of functionals that match molecular beams, one of them RPBE), the mean absolute error was 0.41 eV (46% of the mean size) in rev-vdW-DF2, 0.50 (55%) in r²SCAN+rVV10, 0.35 (39%) in optB88-vdW and 0.16 (18%) in RPBE. On average rev-vdW-DF2 put the 7 from the gas 0.56 eV (77%) too low, the 5 splittings on the surface 0.29 eV (31%) too low and the 3 recombinations 0.28 eV (22%) too high. In rev-vdW-DF2, 29 differences between them of over 0.2 eV (0.87 on average) were 58% off, and 86% had the right sign. So rev-vdW-DF2 missed our pass mark (0.2 eV and 25%, with differences under 50% off and 85% right in sign). RPBE met it. Trends between faces are barely tested. No measured case had a halogen, a precursor or a large ligand, or was on Mo or a silicide.", "In all 26 whole reactions that were checked against tabulated enthalpies (of metal halides, carbonyls and RuO₄), all four methods put the way from the gaseous precursor to the film too far uphill, by a mean 1.6 to 1.9 eV a molecule (47% to 57% of the mean size). Their spread doesn't show this error, and how it's shared among the steps is unknown.", "A random 162 steps were searched again on PET-MAD alone, about three times as hard and from another seed. In rev-vdW-DF2 its top was over 0.1 eV lower (about 14% of a typical barrier) in 24, and that much higher in 11. Only 10 of the lower ones were converged saddles that lead to the products, and those were at most 0.5 eV lower.", "As a test of the program alone, VASP made r²SCAN+rVV10 single points on the same structures for 1099 steps of smaller fragments without spin. Its barriers differed from our DFT code's by a mean 0.004 eV (0.6% of their mean size), and by at most 0.03."], "outcome": "The top is a saddle that was converged on DFT's forces, with a negative curvature along its mode. DFT relaxations from its two sides gave the structures before and after it. Those could stop at 0.05 eV/Å, so either may be a shelf and no true minimum.", "top_above_the_reactants_eV": {"rev-vdW-DF2": 0.81, "r²SCAN+rVV10": 0.81, "optB88-vdW": 0.79, "RPBE": 0.54, "range": "0.27 eV, 37% of their mean size (0.02 eV without RPBE)"}, "reaction_energy_eV": {"rev-vdW-DF2": -0.28, "r²SCAN+rVV10": -0.38, "optB88-vdW": -0.31, "RPBE": -0.88, "range": "0.60 eV, 130% of their mean size (0.10 eV without RPBE)", "signs": "agree"}, "rates": {"about": "By transition-state theory, at kT/h over the highest in free energy of the top and the two sides, with no tunnelling, diffusion or count of equivalent paths. Where two fragments meet, a constant is per site, and is to be multiplied by both coverages. The adsorbate's atoms vibrate harmonically on a rigid slab, with imaginary modes and those under 50 cm⁻¹ raised to that, which understates the entropy of what is loosely bound.", "°C": [200, 300, 400], "forward": {"rev-vdW-DF2_zero_point_change_to_the_top_eV": -0.01, "rev-vdW-DF2_prefactor_over_the_top_at_300_°C_per_s": "2.5e+13", "log10_rate_constant_per_s": {"rev-vdW-DF2": [4.9, 6.4, 7.5], "r²SCAN+rVV10": [4.8, 6.4, 7.5], "optB88-vdW": [5.0, 6.5, 7.6], "RPBE": [7.8, 8.8, 9.5], "range": [3.0, 2.4, 2.0], "range_without_RPBE": [0.2, 0.1, 0.1]}}, "backward": {"rev-vdW-DF2_zero_point_change_to_the_top_eV": -0.13, "rev-vdW-DF2_prefactor_over_the_top_at_300_°C_per_s": "9.9e+10", "log10_rate_constant_per_s": {"rev-vdW-DF2": [0.8, 2.6, 3.8], "r²SCAN+rVV10": [-0.3, 1.7, 3.1], "optB88-vdW": [0.7, 2.5, 3.7], "RPBE": [-2.7, -0.3, 1.4], "range": [3.5, 2.9, 2.4], "range_without_RPBE": [1.1, 0.9, 0.7]}}}, "in_rev-vdW-DF2": {"apart": {"Ti(CH3CH(CH2)CH3)Cl3*": "Ti to 4 Al and 1 Ti; C to 1 Al; Cl to 1 Al (×3)", "H*": "H to 2 Al and 1 Ti", "TiCl3*": "Ti to 4 Al and 1 Ti; Cl to 1 Al (×3)", "CH3CH(CH3)CH3*": "no bond to the slab"}, "along_the_path": {"before": {"eV_against_the_top_on_the_structures_mesh": -0.18, "parting_Ti1–C2_Å": 2.16, "forming_C2–H18_Å": 2.1, "bonded": "Ti to 3 Al and 1 Ti; Cl to 1 Al (×3); H to 1 Al"}, "top": {"eV_against_the_top_on_the_structures_mesh": 0.0, "parting_Ti1–C2_Å": 2.31, "forming_C2–H18_Å": 1.58, "bonded": "Ti to 4 Al and 1 Ti; Cl to 1 Al (×3); H to 1 Al"}, "after": {"eV_against_the_top_on_the_structures_mesh": -1.1, "parting_Ti1–C2_Å": 4.63, "forming_C2–H18_Å": 1.1, "bonded": "Ti to 4 Al and 1 Ti; Cl to 1 Al (×3)"}}, "at_the_top": {"bonds_to_the_slab_Å": {"Ti1–Al(s)": [2.73, 2.98, 3.08, 3.25], "Ti1–Ti(s)": [2.98], "Cl15–Al(s)": [2.33], "Cl16–Al(s)": [2.33], "Cl17–Al(s)": [2.33], "H18–Al(s)": [1.9]}, "own_bonds_Å": {"Ti1–C2": 2.31, "C2–C5": 1.53, "C5–C7": 1.53, "C5–C11": 1.53, "Ti1–Cl15": 2.48, "Ti1–Cl16": 2.54, "Ti1–Cl17": 2.46, "Ti1–H18": 1.8}, "bader_charge_e": -1.65, "bader_charges_e": {"Ti1": 1.35, "C2": -0.24, "C5": 0.08, "C7": 0.01, "C11": 0.03, "Cl15": -0.77, "Cl16": -0.79, "Cl17": -0.76}, "work_function_eV": {"clean": 4.3, "with_it": 4.41}, "d_band_centre_of_the_bonded_atoms_when_clean_eV": 1.23, "largest_move_of_a_slab_atom_Å": 0.15, "wavenumbers_cm-1": "784i 32 41 58 64 83 96 113 140 149 159 174 193 195 213 236 242 255 269 289 303 387 397 501 672 794 842 897 935 940 994 1057 1121 1159 1170 1294 1299 1346 1365 1399 1432 1436 1448 1454 1550 2844 2883 2919 2934 2979 2991 2997 2998 3010", "structure_Å": "Ti1 0.00 0.00 1.68; C2 -1.17 -0.97 3.42; H3 -0.76 -0.11 4.00; H4 -0.68 -1.88 3.79; C5 -2.69 -1.06 3.53; H6 -3.14 -0.55 2.64; C7 -3.14 -2.52 3.51; H8 -2.74 -3.07 2.64; H9 -2.79 -3.04 4.42; H10 -4.24 -2.60 3.48; C11 -3.22 -0.33 4.77; H12 -2.94 0.73 4.76; H13 -4.32 -0.40 4.83; H14 -2.80 -0.79 5.69; Cl15 -1.55 1.84 2.27; Cl16 1.75 1.71 2.38; Cl17 1.73 -1.60 2.39; H18 -1.05 -1.44 1.92; Ti(s) 0.27 0.23 -1.28; Al(s) -1.11 -1.92 0.08; Al(s) 1.66 2.33 0.13; Al(s) 1.66 -1.90 0.08; Al(s) -1.10 2.37 0.04"}}, "doubts": ["Some of these results are doubtful; see the notes after them."], "notes_on_the_results": {"doubts": ["TiCl3* has a moment in r²SCAN+rVV10 that differs from rev-vdW-DF2's by over 2 μB, so that energy may include the slab's own magnetism."]}, "run_times": ["a search for a fragment's poses with the learned potential PET-MAD (101 atoms): 919 s on 16 vCPUs (AMD EPYC).", "a search for a step's saddles with the learned potential PET-MAD (102 atoms): 1,025 s on 16 vCPUs (Intel Xeon).", "rev-vdW-DF2 search for a saddle and its ends in our DFT code, with the learned potential PET-MAD choosing the steps (102 atoms): 1,155 s on 16 vCPUs (AMD EPYC).", "rev-vdW-DF2 relaxation of a slab in our DFT code (84 atoms): 22 s on 16 vCPUs (AMD EPYC).", "rev-vdW-DF2 single point on a slab in our DFT code, with a search for lower electronic states, 3 runs (84 to 102 atoms): 15 to 220 s each on 16 vCPUs (AMD EPYC).", "r²SCAN+rVV10 single point on a slab in our DFT code, with a search for lower electronic states, 2 runs (84 to 102 atoms): 85 to 175 s each on 16 vCPUs (AMD EPYC).", "optB88-vdW single point on a slab in our DFT code, with a search for lower electronic states, 2 runs (84 to 102 atoms): 29 to 44 s each on 16 vCPUs (AMD EPYC).", "RPBE single point on a slab in our DFT code, with a search for lower electronic states, 2 runs (84 to 102 atoms): 21 to 49 s each on 16 vCPUs (AMD EPYC, Intel Xeon).", "searches for saddles and their ends with a learned potential, and not DFT (102 atoms): 26 s on one shared H100.", "rev-vdW-DF2 force constants of an adsorbate by finite differences in our DFT code, 3 runs (102 atoms): 536 to 1,464 s each on 16 vCPUs (AMD EPYC, Intel Xeon)."]}